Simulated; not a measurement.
{"formula": "Sr3Cu4Ga4", "space_group": "I-43m", "property": "electric field gradients and quadrupole couplings", "method": {"name": "r²SCAN", "program": "dft", "known_error": "In our tests on 74 crystals, 83 quadrupole couplings of various elements lay typically 10% from the measured ones, and within 25% four times in five, though small ones can be far off."}, "notes": ["The gradients are for atoms at rest. Vzz is the tensor's principal value of largest size. A coupling is the size of eQVzz/h, for the isotope's tabulated quadrupole moment Q (Stone, IAEA, INDC(NDS)-0833, 2021)."], "caution": "Some of these results are doubtful; see the notes after them.", "structure": {"cell": {"a": 7.686}, "sites": [["Sr", "6b", 0, 0.5, 0.5], ["Cu", "8c", 0.1219, 0.1219, 0.1219], ["Ga", "8c", 0.3025, 0.3025, 0.3025]], "relaxed_in": "r²SCAN", "starting_structure": "a calculated one from the Alexandria database"}, "values": {"sites": {"Sr": {"Vzz_1e21_V_per_m2": -8.5, "asymmetry": 0.0, "isotope": "87Sr", "quadrupole_coupling_size_MHz": 62.7, "highest_NQR_line_MHz": 10.4}, "Cu": {"Vzz_1e21_V_per_m2": -0.82, "asymmetry": 0.0, "Vzz_axis": "along ⟨111⟩ (towards a neighbouring Ga)", "isotope": "63Cu", "quadrupole_coupling_size_MHz": 4.36, "highest_NQR_line_MHz": 2.18}, "Ga": {"Vzz_1e21_V_per_m2": -7.96, "asymmetry": 0.0, "isotope": "69Ga", "quadrupole_coupling_size_MHz": 32.9, "highest_NQR_line_MHz": 16.5}}}, "ground_state": {"method": "r²SCAN", "program": "dft", "energy_above_hull_meV_per_atom": 69, "magnetic_order": "none"}, "notes_on_the_results": {"notes": ["Among the atoms of Cu, Vzz lies along 4 different directions.", "By Löwdin's projections, Cu's d orbitals hold 9.70 electrons, and dxy + dx²−y² − (dxz + dyz)/2 − dz² is +0.02, with z along the axis of Vzz. These counts move charge from anions to cations, so they compare only between sites with like neighbours, and to about 0.03 electron. A positive imbalance makes Vzz more positive, but uneven p orbitals, which aren't counted, often outweigh it.", "At Sr and Ga, a coarser mesh of k-points may change the gradient by up to a quarter, or by 0.04 × 10²¹ V/m² where it is small."]}, "run_times": {"this_property": ["r²SCAN single point with electric field gradients, 2 runs (11 atoms): 32 s (8×8×8 k-mesh) and 52 s (10×10×10 k-mesh) on 4 vCPUs (Intel Xeon).", "r²SCAN single point (11 atoms, 8×8×8 k-mesh): 46 s on 4 vCPUs (Intel Xeon).", "Together these used 8.7 vCPU-minutes."]}}